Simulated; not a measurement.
{"formula": "C20H20Br4O8", "space_group": "P-1", "property": "Bader charges", "method": {"name": "r²SCAN+rVV10, with Bader's analysis of the density", "program": "our DFT code", "known_error": "In our tests on over 100 crystals, our DFT code's and VASP's mean charges of an element differed by 0.01 e in the median, and by about 0.3 e at most, in perchlorates, where our DFT code's match a calculation with all the electrons."}, "notes": ["Sites are numbered by element in the order of the structure's list, and are given only where an element's atoms differ by 0.05 e or more.", "A Bader charge is not an oxidation state: in a salt it's usually smaller, and in an alloy it also counts how the atoms share the space.", "Our own script averages the atoms' charges, and gives any maximum of the density on a bond between two like atoms of a non-metal or metalloid to those atoms."], "caution": "The crystal's structure or ground state is in some doubt; see the notes after the results.", "values": {"mean_charges_e": {"C": 0.41, "H": 0.09, "O": -1.18, "Br": -0.17}, "charges_of_unlike_sites_e": {"C1": 1.67, "C2": -0.03, "C3": 1.64, "C4": 0.45, "C5": -0.03, "C6": 0.44, "C7": 0.02, "C8": -0.03, "C9": -0.02, "C10": -0.01, "H1": 0.1, "H2": 0.07, "H3": 0.1, "H4": 0.09, "H5": 0.07, "H6": 0.08, "H7": 0.08, "H8": 0.11, "H9": 0.09, "H10": 0.14, "O1": -1.13, "O2": -1.14, "O3": -1.21, "O4": -1.22}, "mean_basin_volumes_Å3": {"C": 8.5, "H": 5.9, "O": 15.8, "Br": 36.9}}, "structure": {"cell": {"a": 6.841, "b": 7.637, "c": 11.868, "alpha": 100.77, "beta": 96.62, "gamma": 106.76}, "sites": [["C", "2i", 0.0179, 0.1215, 0.1969], ["C", "2i", 0.0993, 0.2595, 0.5086], ["C", "2i", 0.1055, 0.2261, 0.8871], ["C", "2i", 0.1494, 0.6361, 0.1601], ["C", "2i", 0.1441, 0.0452, 0.8824], ["C", "2i", 0.1681, 0.2725, 0.3935], ["C", "2i", 0.3165, 0.0243, 0.9432], ["C", "2i", 0.3522, 0.8445, 0.9232], ["C", "2i", 0.3702, 0.6914, 0.2185], ["C", "2i", 0.4737, 0.1787, 0.0249], ["H", "2i", 0.0645, 0.7552, 0.4967], ["H", "2i", 0.0433, 0.5562, 0.2076], ["H", "2i", 0.133, 0.5503, 0.0727], ["H", "2i", 0.1376, 0.1506, 0.545], ["H", "2i", 0.1629, 0.4024, 0.3697], ["H", "2i", 0.237, 0.7243, 0.8638], ["H", "2i", 0.3234, 0.2611, 0.3929], ["H", "2i", 0.4151, 0.5675, 0.224], ["H", "2i", 0.476, 0.7822, 0.1766], ["H", "2i", 0.4521, 0.315, 0.0428], ["O", "2i", 0.0195, 0.114, 0.3087], ["O", "2i", 0.0968, 0.8034, 0.1513], ["O", "2i", 0.1311, 0.2483, 0.1644], ["O", "2i", 0.2336, 0.3816, 0.9181], ["Br", "2i", 0.247, 0.4958, 0.6231], ["Br", "2i", 0.4131, 0.8353, 0.3799]], "relaxed_in": "r²SCAN+rVV10", "starting_structure": "a measured one from the Crystallography Open Database"}, "ground_state": {"method": "r²SCAN+rVV10", "program": "our DFT code", "energy_above_hull_meV_per_atom": 264, "magnetic_order": "none"}, "notes_on_the_results": {"notes": ["The basins leave out 2% of the cell, where the density is under 0.001 electrons per bohr³.", "The remaining notes are on the crystal's structure and ground state.", "Its volume ends 5% smaller than in the measured structure from which it began. The calculation leaves out thermal and zero-point expansion.", "In our tests on crystals of molecules, so narrow a gap in r²SCAN+rVV10 was typically 25 to 40% narrower than HSE06's, which may itself be too narrow."]}, "run_times": {"this_property": ["Our DFT code, r²SCAN+rVV10 single point with Bader charges (52 atoms, 84 k-points): 48 s on 16 vCPUs (Intel Xeon)."]}}